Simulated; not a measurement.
{"formula": "SrAlNbO5", "space_group": "C2/c", "property": "electronic permittivity and Born charges", "method": {"name": "HSE06 perturbation theory, with the ions held, on the structure from r²SCAN", "program": "dft", "known_error": "In our tests of HSE06 on 19 crystals without moments, the electronic permittivity was typically 2% from the measured one, and at worst 35% too low."}, "notes": ["The indices and the reflectance, at normal incidence, hold well below the gap and above the vibrations, and the polarisability is by Clausius and Mossotti's relation. A single permittivity is a mean over directions, and the single index and the reflectance follow from the mean electronic permittivity. The principal indices are listed lowest first, and the birefringence is their spread.", "Tensors have x along a and y in the plane of a and b, and a Born tensor is that of the atom at its site's listed position, with a row for each direction of the field. An element's sites are numbered in the structure's order.", "The structure's stability wasn't tested in HSE06.", "The remaining notes are on the crystal's structure and ground state.", "In a wide-gap oxide of Ti, V, Nb, Ta, Mo or W, the gap in r²SCAN is typically 0 to 15% below the measured edge of absorption, by our tests."], "structure": {"cell": {"a": 6.871, "b": 9.131, "c": 7.438, "beta": 114.37}, "sites": [["Sr", "4e", 0, 0.3313, 0.25], ["Al", "4e", 0, 0.6863, 0.25], ["Nb", "4a", 0, 0, 0], ["O", "4e", 0, 0.0639, 0.25], ["O", "8f", 0.0941, 0.2031, 0.6068], ["O", "8f", 0.1978, 0.4355, 0.9063]], "relaxed_in": "r²SCAN", "starting_structure": "a calculated one from the Alexandria database"}, "values": {"electronic_permittivity": 3.71, "refractive_index": 1.93, "principal_refractive_indices": [1.891, 1.903, 1.985], "birefringence": 0.095, "reflectance_below_the_gap": 0.1, "electronic_polarisability_Å3_per_formula_unit": 12.0, "electronic_permittivity_tensor": [[3.64, 0, -0.08], [0, 3.57, 0], [-0.08, 0, 3.92]], "born_charges_e": [{"site": "Sr", "mean": 2.49, "tensor": [[2.56, 0, 0.25], [0, 2.67, 0], [0.35, 0, 2.23]]}, {"site": "Al", "mean": 3.13, "tensor": [[2.95, 0, 0.69], [0, 3.52, 0], [-0.09, 0, 2.92]]}, {"site": "Nb", "mean": 6.95, "tensor": [[6.67, -0.16, -1.03], [0.39, 5.83, 0.02], [-0.6, 0.95, 8.35]]}, {"site": "O1", "mean": -3.06, "tensor": [[-1.95, 0, 2.02], [0, -1.72, 0], [1.99, 0, -5.5]]}, {"site": "O2", "mean": -2.31, "tensor": [[-1.78, -0.02, 0.01], [-0.09, -3.1, -0.72], [0.05, -0.77, -2.04]]}, {"site": "O3", "mean": -2.45, "tensor": [[-3.33, -0.67, -0.98], [-0.77, -2.05, -0.33], [-0.87, -0.35, -1.96]]}]}, "ground_state": {"method": "r²SCAN", "program": "dft", "energy_above_hull_meV_per_atom": 21, "magnetic_order": "none"}, "run_times": {"this_property": ["HSE06 single point (16 atoms, 16 k-points): 15 s on 16 vCPUs (Intel Xeon).", "HSE06 DFPT permittivity and Born charges with their ground state (16 atoms, 16 k-points, further k-points of its own for the field's response): 53 s on 16 vCPUs (Intel Xeon).", "Together these used 18 vCPU-minutes."]}}